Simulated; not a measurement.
{"formula": "CuGaSe2", "space_group": "I-42d", "property": "the elastic constants, and the bulk, shear and Young's moduli, in a hybrid", "method": {"name": "small strains in a hybrid, starting from the crystal as relaxed in r²SCAN0", "program": "dft", "run_in": "r²SCAN0", "as_run": ["The DFT code strained the relaxed crystal in r²SCAN0. Its stresses are corrected for a coarse k-mesh by runs of r²SCAN."], "in_general": "The crystal is strained slightly along each independent direction, in the hybrid that relaxed it and its own magnetic order. Each cell's atoms are relaxed on a coarse k-mesh, and r²SCAN's change of stress on a fine one corrects for that, except in a magnetic or correlated insulator, or where a strain nearly closes r²SCAN's gap. The moduli are Hill's means at 0 K. The DFT code relaxes the crystal and each strained cell's atoms, and gives the stresses. Our own scripts combine them and fit the constants."}, "notes": ["The DFT code strained the relaxed crystal in r²SCAN0. Its stresses are corrected for a coarse k-mesh by runs of r²SCAN."], "structure": {"cell": {"a": 5.613, "c": 11.03}, "sites": [["Cu", "4a", 0, 0, 0], ["Ga", "4b", 0, 0, 0.5], ["Se", "8d", 0.2526, 0.25, 0.125]], "relaxed_in": "r²SCAN0", "starting_structure": "a measured one from the Crystallography Open Database"}, "values": {"bulk_modulus_in_GPa": 71, "shear_modulus_in_GPa": 33, "Young's_modulus_in_GPa": 86}, "notes_on_the_results": {"notes": ["Elastic constants in GPa (atoms relaxed under strains of about 1%, x along a and y in the plane of a and b): C₁₁ = 97.6, C₁₂ = 55.4, C₁₃ = 57.9, C₃₃ = 99.8, C₄₄ = 45.3, C₆₆ = 44.7.", "A polycrystal, by Hill's mean: bulk modulus 70.8 GPa, shear modulus 32.9 GPa, Young's modulus 85.6 GPa, Poisson's ratio 0.30.", "Held at the hybrid's lattice and not its own, and with its atoms relaxed, r²SCAN gives a bulk modulus of 71.1 GPa and a shear modulus of 32.3 GPa."]}, "run_times": {"this_calculation": ["r²SCAN relaxation in a fixed cell for the elastic constants (8 atoms, 288 k-points, 3 steps): 44 s on 4 vCPUs (AMD EPYC).", "r²SCAN relaxation in a fixed cell for the elastic constants, 4 runs (8 atoms, 288 k-points, 5 steps): 34 to 66 s each on 16 vCPUs, summing to 3.1 min.", "r²SCAN0 relaxation in a fixed cell for the elastic constants, 4 runs (8 atoms, 75 k-points, 4 steps): 3.1 to 5.6 min each on 16 vCPUs (Intel Xeon), summing to 18 min.", "r²SCAN single point for the elastic constants, 8 runs (8 atoms): from 7 s (75 k-points) to 25 s (288 k-points) on 4 vCPUs (AMD EPYC), summing to 2.0 min.", "Together these used 5.9 vCPU-hours."]}}